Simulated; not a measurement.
{"formula": "BaCaGa4O8", "space_group": "P-31m", "property": "band gap", "method": {"name": "HSE06, without phonons or spin–orbit coupling, but for the values that name the coupling", "program": "dft", "known_error": "In our tests on crystals other than halides to which it gave 4 to 6 eV, HSE06 missed 14 measured band gaps by 0.4 eV on average, nearly always too narrow, and 28 edges of absorption by as much, either way."}, "notes": ["HSE06's band edges were sought on its k-mesh, at points where the ground state's bands lie at or near their edges, and where its own levels pointed to a narrower gap. So a place that symmetry doesn't fix is usually taken from those bands, and is only rough.", "Coordinates of k are in the reciprocal axes of the conventional cell."], "values": {"band_gap_eV": 4.57, "gap_type": "indirect, but nearly direct", "valence_top_at": "near k = (0.33, 0.33, 0.49)", "conduction_bottom_at": "Γ", "least_direct_gap_eV": 4.58, "least_direct_gap_at": "Γ", "band_gap_with_spin_orbit_eV": 4.56}, "structure": {"cell": {"a": 5.346, "c": 7.74}, "sites": [["Ba", "1a", 0, 0, 0], ["Ca", "1b", 0, 0, 0.5], ["Ga", "4h", "1/3", "2/3", 0.2363], ["O", "2c", "1/3", "2/3", 0], ["O", "6k", 0.3378, 0, 0.3039]], "relaxed_in": "r²SCAN", "starting_structure": "a calculated one from the Open Quantum Materials Database"}, "ground_state": {"method": "r²SCAN", "program": "dft", "energy_above_hull_meV_per_atom": 0, "band_gap_eV": 3.47, "magnetic_order": "none"}, "notes_on_the_results": {"notes": ["The gap with spin–orbit coupling is HSE06's, less the 0.01 eV that the coupling takes from the gap in r²SCAN on this structure."]}, "run_times": {"this_property": ["HSE06 single point with band energies (14 atoms, 24 k-points, bands at 1 k-point): 11 s on 16 vCPUs (AMD EPYC).", "r²SCAN+SOC single point with band energies (14 atoms, 48 k-points, with a search for the band edges over many further k-points): 12 s on 16 vCPUs (AMD EPYC).", "Together these used 6.1 vCPU-minutes.", "Of these, the runs added for a study of the band edges with spin–orbit coupling (methods run: r²SCAN+SOC) used 3.2 vCPU-minutes.", "A calculation may also rest on runs that weren't added for it."]}}